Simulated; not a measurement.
{"formula": "UBr2Cl", "space_group": "Cmcm", "property": "magnetic ordering temperature, exchange couplings and magnons", "method": {"name": "r²SCAN+rVV10 fit to collinear orders' energies, with a classical Monte Carlo", "program": "The DFT code and UppASD 6.0.2", "known_error": "Our tests had too few crystals with such spins to give its error."}, "notes": ["These values belong to the calculated collinear order, which may well not be the real one, and another order would have others.", "The couplings are from the energies of collinear orders, with the relaxed crystal held. 15 runs were made, in cells of up to 32 atoms. The k-meshes have 24 to 96 points.", "The Curie–Weiss temperature is much rougher than an ordering temperature, and can have the wrong sign where couplings compete.", "With the same couplings, quantum spins S would have mean-field and Curie–Weiss temperatures (S + 1)/S times as large as these classical ones.", "The remaining notes are on the crystal's structure and ground state.", "A partly filled 5f shell has several states in r²SCAN, and a calculation can end in one that is up to 0.1 eV per atom above the lowest, with another gap and another ranking of the magnetic orders.", "The ground state's moments on uranium are the spins alone, without the orbital moments that spin–orbit coupling brings. The real moments on uranium, and their order, may be quite different, or they may vanish.", "r²SCAN puts the filled 5f levels of uranium too high and the empty ones too low, so the real gap may be much wider than r²SCAN's, as it was by 1.5 to 2 eV in our tests of three dioxides.", "With spin–orbit coupling a gap in r²SCAN+rVV10 is usually too narrow, so it needn't be nearer the real one than the gap without.", "r²SCAN+rVV10 can choose the wrong magnetic order, or give one to a crystal that really has none."], "caution": "Some of these results are doubtful; see the notes after them.", "structure": {"cell": {"a": 4.071, "b": 12.448, "c": 9.111}, "sites": [["U", "4c", 0, 0.24, 0.25], ["Br", "8f", 0, 0.14, 0.5634], ["Cl", "4c", 0, 0.5892, 0.25]], "relaxed_in": "r²SCAN+rVV10", "starting_structure": "a calculated one from the Open Quantum Materials Database"}, "values": {"curie_temperature_K": null}, "ground_state": {"method": "r²SCAN+rVV10", "program": "dft", "energy_above_hull_meV_per_atom": 10, "magnetic_order": "ferromagnetic", "kind_of_order_is_decided_in_this_method": false}, "notes_on_the_results": {"notes": ["Those differ slightly, which adds to the error of any difference between the runs, and can by itself fail a check.", "Because of the f moments of U, none of the figures below is given as a value.", "They are fitted to E = −Σ J e·e over pairs of unit vectors, so a positive J favours parallel spins. There are 7 couplings, out to 8.1 Å, which take in those of longer bonds. Of the couplings, 4 are too small to tell from none, and taken as none. The fit misses the energies by 0.26 meV per spin, where those energies span 7.6 meV per spin. So large a misfit could hide weak couplings that matter, so the results are rough. The spins are U 3.0 μB, by the orders' net moments. Spin–orbit coupling is left out, and the functional describes the f moments of U badly, so what follows may be far from the truth.", "The chief couplings in meV, each with the first atom's number of such neighbours: U–U +2.60 (2 at 4.07 Å), +1.04 (4 at 5.00 Å), −0.30 (2 at 8.14 Å).", "All of one atom's couplings add up to: U +8.74 meV.", "In the model this order is stable against every small turn, so no spiral, canting or other order lies lower.", "In a classical Monte Carlo (UppASD) it orders at 14 K, against 34 K in mean field. In one direction its order has next to no stiffness, since its layers or chains are hardly coupled or since couplings cancel, and a lone layer or chain of such spins never quite orders. So the Monte Carlo's figure is only an estimate: the temperature at which the order spreads across the finite sample that was simulated, or across one of its layers. Whether and where the real crystal orders would depend on its anisotropy and on quantum fluctuations, which are left out. The Curie–Weiss temperature is +34 K for these classical spins.", "Magnons, by UppASD's linear spin-wave theory without anisotropy: their band is 9.9 meV wide, and some spins twist almost freely, at least in one direction, so no stiffness is given for the long waves.", "The remaining notes are on the crystal's structure and ground state.", "The magnetic order is undecided, since the lowest states are too close to rank with confidence.", "The gap depends on the order: in r²SCAN+rVV10 and on the same k-points, another state, with opposed spins and no net moment, has a gap that is 0.16 eV wider."]}, "run_times": {"this_property": ["r²SCAN+rVV10 single point, 2 runs (8 atoms, 96 k-points, spin-polarised): 1.8 to 2.7 min each on 4 vCPUs (Intel Xeon).", "r²SCAN+rVV10 single point, 12 runs (spin-polarised): from 31 s (16 atoms, 48 k-points) to 3.9 min (32 atoms, 24 k-points) on 16 vCPUs (Intel Xeon), summing to 25 min.", "r²SCAN+rVV10 single point (32 atoms, 24 k-points, spin-polarised): 84 s on 16 vCPUs (Intel Xeon).", "UppASD, classical Heisenberg Monte Carlo temperature scan with the model's ground state and spin waves (2 spins and 8 couplings per cell, supercells of some thousands of spins): 25 s on 16 vCPUs (AMD EPYC).", "Together these used 7.4 vCPU-hours."]}}